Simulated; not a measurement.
{"formula": "Cs3In2F9", "space_group": "P-3m1", "property": "electric field gradients and quadrupole couplings", "method": {"name": "r²SCAN", "program": "dft", "known_error": "In our tests on 74 crystals, 83 quadrupole couplings of various elements lay typically 10% from the measured ones, and within 25% four times in five, though small ones can be far off."}, "notes": ["The gradients are for atoms at rest. Vzz is the tensor's principal value of largest size. A coupling is the size of eQVzz/h, for the isotope's tabulated quadrupole moment Q (Stone, IAEA, INDC(NDS)-0833, 2021). A site's number counts its element's sites in the structure's order.", "Spin–orbit coupling is left out, which can move the gradients at and beside In. In our tests it moved some heavy elements' by next to nothing, and Bi's in Bi₂Se₃ by over half.", "The remaining notes are on the crystal's structure and ground state.", "The gap of a halide in r²SCAN is typically 25 to 35% too narrow, by our tests."], "values": {"sites": {"Cs1": {"Vzz_1e21_V_per_m2": -10.3, "asymmetry": 0.0, "isotope": "133Cs", "quadrupole_coupling_size_MHz": 0.852, "highest_NQR_line_MHz": 0.183}, "Cs2": {"Vzz_1e21_V_per_m2": 5.18, "asymmetry": 0.0, "isotope": "133Cs", "quadrupole_coupling_size_MHz": 0.429, "highest_NQR_line_MHz": 0.092}, "In": {"Vzz_1e21_V_per_m2": 5.32, "asymmetry": 0.0, "Vzz_axis": "along c", "isotope": "115In", "quadrupole_coupling_size_MHz": 99.3, "highest_NQR_line_MHz": 16.6}, "F1": {"Vzz_1e21_V_per_m2": 12.0, "asymmetry": 0.03}, "F2": {"Vzz_1e21_V_per_m2": 8.16, "asymmetry": 0.01}}}, "structure": {"cell": {"a": 6.269, "c": 8.119}, "sites": [["Cs", "1a", 0, 0, 0], ["Cs", "2d", "1/3", "2/3", 0.3736], ["In", "2d", "1/3", "2/3", 0.8499], ["F", "3e", 0.5, 0, 0], ["F", "6i", 0.1783, 0.8217, 0.7117]], "relaxed_in": "r²SCAN", "starting_structure": "a calculated one, made by putting other elements into a structure from the Materials Project or the Crystallography Open Database and relaxing it with the learned potential PET-OMat"}, "ground_state": {"method": "r²SCAN", "program": "dft", "energy_above_hull_meV_per_atom": 48, "magnetic_order": "none"}, "notes_on_the_results": {"notes": ["By Löwdin's projections, In's p orbital along the axis of Vzz holds 0.33 electrons, and the two across it 0.35 each on average. These counts move charge from anions to cations, so they compare only between sites with like neighbours, and to about 0.03 electron. In our tests an imbalance of under 0.2 electron followed the gradient poorly."]}, "run_times": {"this_property": ["r²SCAN single point with electric field gradients (14 atoms, 144 k-points): 11 s on 4 vCPUs (Intel Xeon).", "r²SCAN single point (14 atoms, 144 k-points): 13 s on 4 vCPUs (Intel Xeon).", "Together these used 96 vCPU-seconds."]}}